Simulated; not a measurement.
{"formula": "Cu2(OH)3Cl", "space_group": "P2_1/c", "property": "magnetic ground state among collinear orders", "method": {"name": "r²SCAN", "program": "dft", "known_error": "On insulators without a U in our tests, it told rightly whether a magnet has a net moment or is an antiferromagnet in 124 of 135, missed measured ordered moments by 0.4 μB on average, and gave an order to 9 of 22 that really have none. Its competing phases and elements may have used any of our builds. Put on one zero, their energies agreed within 0.13 meV per atom in nine of ten, but about one magnetic run in fifty ended in another state."}, "notes": ["The moments are spins alone, and a site's is that within a sphere whose radius is about 0.4 of its atom's shortest bond.", "A label such as Cu1 counts that element's sites, in the structure's order."], "caution": "Some of these results are doubtful; see the notes after them.", "structure": {"cell": {"a": 6.155, "b": 6.86, "c": 10.025, "beta": 116.94}, "sites": [["Cu", "2a", 0, 0, 0], ["Cu", "2b", 0.5, 0, 0], ["Cu", "4e", 0.0095, 0.2315, 0.2523], ["O", "4e", 0.1414, 0.5222, 0.7239], ["O", "4e", 0.2175, 0.6743, 0.46], ["O", "4e", 0.2658, 0.2104, 0.9478], ["H", "4e", 0.2665, 0.7124, 0.0272], ["H", "4e", 0.3046, 0.185, 0.5207], ["H", "4e", 0.3199, 0.5232, 0.7695], ["Cl", "4e", 0.3115, 0.5083, 0.1877]], "relaxed_in": "r²SCAN", "starting_structure": "a measured one from the Crystallography Open Database"}, "values": {"magnetic_order": "antiferromagnetic", "kind_of_order_is_decided_in_this_method": true, "net_moment_μB_per_formula_unit": 0.0, "site_moments_μB": {"Cu1": [0.69, -0.69], "Cu2": [0.66, -0.66], "Cu3": [0.66, -0.66]}, "list_of_orders": [{"order": "the ground state's order (spins opposed in all of the Cu1–Cu3 pairs at 2.95 Å, all of the Cu1–Cu2 pairs at 3.08 Å, none of the Cu1–Cu3 pairs at 3.13 Å and none of the Cu2–Cu3 pairs at 4.97 Å)", "energy_meV_per_magnetic_atom": -24}, {"order": "spins opposed in half of the Cu1–Cu3 pairs at 2.95 Å, half of the Cu1–Cu2 pairs at 3.08 Å, half of the Cu1–Cu3 pairs at 3.13 Å and all of the Cu2–Cu3 pairs at 4.97 Å", "energy_meV_per_magnetic_atom": -23}, {"order": "spins opposed in half of the Cu1–Cu3 pairs at 2.95 Å, half of the Cu1–Cu2 pairs at 3.08 Å, half of the Cu1–Cu3 pairs at 3.13 Å and none of the Cu2–Cu3 pairs at 4.97 Å", "energy_meV_per_magnetic_atom": -23}, {"order": "parallel spins", "energy_meV_per_magnetic_atom": 0}]}, "measured": ["The measured magnetic order is antiferromagnetic, at low temperature (quoted by Zhao et al., arXiv:1904.03798, 2019).", "A real order can be non-collinear, or repeat over a longer distance than any of the few arrangements that are calculated."], "ground_state": {"method": "r²SCAN", "program": "dft", "energy_above_hull_meV_per_atom": 0}, "notes_on_the_results": {"notes": ["By their coarse meshes of k-points, the list's energies can be several meV off.", "Spins are opposed in all of the Cu1–Cu3 pairs at 2.96 Å and in all of the Cu1–Cu2 pairs at 3.08 Å.", "This is the lowest state found from 54 collinear starts. The list's distances and energies, per Cu, are from rougher runs with fewer k-points, on the structure relaxed from parallel spins. With the two compared states relaxed and with the full k-points, this state lies 28 meV per Cu below parallel spins. The list leaves out further states, from −22 up.", "Without a U, the gap in r²SCAN of a compound with moments on an open d shell can be several times too narrow."]}}